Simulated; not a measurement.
{"material": "RuAl(110) on B-ended ZrB₂(0001) (aluminium diboride structure)", "family": "metal films on borides", "design": {"metal": "RuAl(110)", "substrate": "ZrB2(0001):B"}, "interface": "RuAl(110) on B-ended ZrB₂(0001) (aluminium diboride structure)", "metal_structure": "caesium chloride", "model": "A clean film on a clean face, at 0 K. It is strained to a common cell with at least six of its atoms to a layer, and never to a smaller one or a multiple of that, even where the two lattices match, so it usually meets the face at many different sites. The work of adhesion is the work to part them, or twice the metal's surface energy if that is less. The contact angle follows from it by the Young–Dupré equation.", "method": "r²SCAN+rVV10 with PAW at 450 eV, in the DFT code. The learned potential PET-MAD searched for the face's reconstruction and the film's placing, and DFT relaxed the lowest that it found, with the ceramic's lower half held and the film's outer layers rigid. There is no dipole correction. Each material's crystal and surface energy, and an insulator's band edges, were calculated once beforehand, and aren't among this design's timed runs.", "check_against_measurements": {"summary": "The work of adhesion was compared with published wetting, mostly read at second hand (Samsonov 1973, Passerone 2006 and 2007, and others). Nearly all is of liquid drops, whose works were divided by 0.78, the median ratio of the liquids' measured tensions to the calculated surface energies. On 18 pairs, changes were 1.21 J/m² off, against 1.36 for predicting none. All 18 were calculated to wet fully, though 13 were measured at over 90°, perhaps on oxidised faces. Each value is then twice the metal's surface energy, whatever the substrate. With one disputed pair, Cu on TiB₂, the method is no better than predicting no change. The height is unchecked. Those pairs are all on TiB₂, ZrB₂ and HfB₂, so the other borides are unchecked, as are films of Sb, Bi and compounds.", "properties": {"work of adhesion": {"bar": "missed, with an error in a change of 1.21 J/m² where at most 0.45 was allowed, and 55% of signs right where 80% were needed", "least_change_taken_as_resolved": "1.3 J/m²"}}}, "warnings": ["The film is perfectly ordered, and none of its elements is let gather at a face. Its contact angle is only formal."], "work_of_adhesion_J_per_m2": 4.87, "work_to_part_J_per_m2": 4.87, "work_to_part_before_sides_relax_J_per_m2": 5.55, "work_to_part_by_PET_MAD_J_per_m2": 4.14, "contact_angle_degrees": 37, "metal_surface_energy_J_per_m2": 2.7, "ceramic_surface_energy_mean_of_both_faces_J_per_m2": 4.35, "first_layer_above_highest_ceramic_atom_angstrom": 1.8, "first_layer_to_nearest_ceramic_atom": {"Al–B": {"least_angstrom": 2.25, "mean_angstrom": 2.34}, "Al–Zr": {"least_angstrom": 3.67, "mean_angstrom": 4.01}, "Ru–B": {"least_angstrom": 2.05, "mean_angstrom": 2.12}, "Ru–Zr": {"least_angstrom": 3.32, "mean_angstrom": 3.72}}, "in_the_top_angstrom_of_a_cell_of_the_bare_face": "2 B", "area_angstrom2": 95.4, "film_principal_strains": [0.007, -0.0556], "angle_as_laid_between_film_shortest_in_plane_bond_and_face_shortest_repeat_degrees": 7.6, "k_mesh": [3, 2, 1], "crystals": ["RuAl is indexed in Pm-3m, with a = 2.977 Å, as DFT relaxed it. It started from the Crystallography Open Database's entry 1527371, which PET-MAD relaxed first."], "structure_relaxed_by_PET_MAD": {"cell_angstrom": [[-6.328, 5.48, 0.0], [-7.91, -8.22, 0.0], [0.0, 0.0, 28.149]], "elements": ["B", "B", "B", "B", "B", "B", "B", "B", "B", "B", "B", "B", "B", "B", "B", "B", "B", "B", "B", "B", "B", "B", "Zr", "Zr", "Zr", "Zr", "Zr", "Zr", "Zr", "Zr", "Zr", "Zr", "Zr", "B", "B", "B", "B", "B", "B", "B", "B", "B", "B", "B", "B", "B", "B", "B", "B", "B", "B", "B", "B", "B", "B", "Zr", "Zr", "Zr", "Zr", "Zr", "Zr", "Zr", "Zr", "Zr", "Zr", "Zr", "B", "B", "B", "B", "B", "B", "B", "B", "B", "B", "B", "B", "B", "B", "B", "B", "B", "B", "B", "B", "B", "B", "Zr", "Zr", "Zr", "Zr", "Zr", "Zr", "Zr", "Zr", "Zr", "Zr", "Zr", "Al", "Al", "Al", "Al", "Al", "Al", "Al", "Al", "Ru", "Ru", "Ru", "Ru", "Ru", "Ru", "Ru", "Ru", "Al", "Al", "Al", "Al", "Al", "Al", "Al", "Al", "Ru", "Ru", "Ru", "Ru", "Ru", "Ru", "Ru", "Ru", "Al", "Al", "Al", "Al", "Al", "Al", "Al", "Al", "Ru", "Ru", "Ru", "Ru", "Ru", "Ru", "Ru", "Ru", "Al", "Al", "Al", "Al", "Al", "Al", "Al", "Al", "Ru", "Ru", "Ru", "Ru", "Ru", "Ru", "Ru", "Ru"], "positions_angstrom": [[-11.089, -4.651, 14.293], [-9.482, -1.805, 14.116], [-8.0, 0.947, 14.222], [-1.555, 0.929, 14.418], [-7.872, -4.621, 14.461], [-6.28, -1.772, 14.22], [-4.786, 0.867, 14.203], [-12.703, -1.864, 14.416], [-4.745, -4.492, 14.314], [-3.069, -1.745, 14.257], [-6.33, 3.608, 14.212], [-9.525, -3.597, 14.453], [-7.924, -0.927, 14.423], [-6.421, 1.746, 14.263], [-7.909, -6.414, 14.117], [-6.313, -3.573, 14.287], [-4.706, -0.864, 14.197], [-3.208, 1.767, 14.228], [-11.015, -0.878, 14.413], [-9.49, 1.873, 14.217], [-1.489, -0.945, 14.224], [-12.657, -3.731, 14.314], [-11.076, -2.749, 12.53], [-9.512, 0.018, 12.497], [-7.909, 2.742, 12.479], [-9.499, -5.473, 12.514], [-7.898, -2.744, 12.513], [-6.352, -0.005, 12.476], [-4.749, 2.717, 12.52], [-6.319, -5.47, 12.529], [-4.74, -2.713, 12.518], [-3.135, 0.009, 12.478], [-6.302, 5.466, 12.498], [-11.073, -4.567, 10.742], [-9.496, -1.83, 10.735], [-7.915, 0.914, 10.723], [-1.571, 0.92, 10.744], [-7.904, -4.568, 10.757], [-6.328, -1.827, 10.732], [-4.744, 0.912, 10.728], [-12.651, -1.822, 10.749], [-4.75, -4.561, 10.736], [-3.162, -1.823, 10.726], [-6.321, 3.654, 10.724], [-9.494, -3.65, 10.757], [-7.917, -0.919, 10.744], [-6.326, 1.825, 10.728], [-7.902, -6.389, 10.736], [-6.326, -3.652, 10.742], [-4.745, -0.909, 10.728], [-3.161, 1.829, 10.732], [-11.075, -0.917, 10.749], [-9.496, 1.828, 10.725], [-1.574, -0.913, 10.723], [-12.648, -3.658, 10.736], [-11.074, -2.74, 8.962], [-9.492, -0.0, 8.962], [-7.91, 2.74, 8.962], [-9.492, -5.48, 8.962], [-7.91, -2.74, 8.962], [-6.328, 0.0, 8.962], [-4.746, 2.74, 8.962], [-6.328, -5.48, 8.962], [-4.746, -2.74, 8.962], [-3.164, 0.0, 8.962], [0.0, 0.0, 8.962], [-11.074, -4.566, 7.189], [-9.492, -1.826, 7.189], [-7.91, 0.914, 7.189], [-1.582, 0.914, 7.189], [-7.91, -4.566, 7.189], [-6.328, -1.826, 7.189], [-4.746, 0.914, 7.189], [-12.655, -1.826, 7.189], [-4.746, -4.566, 7.189], [-3.164, -1.826, 7.189], [-6.328, 3.654, 7.189], [-9.493, -3.654, 7.189], [-7.911, -0.914, 7.189], [-6.329, 1.826, 7.189], [-7.911, -6.394, 7.189], [-6.329, -3.654, 7.189], [-4.747, -0.914, 7.189], [-3.165, 1.826, 7.189], [-11.074, -0.914, 7.189], [-9.493, 1.826, 7.189], [-1.583, -0.914, 7.189], [-12.656, -3.654, 7.189], [-11.074, -2.74, 5.5], [-9.492, 0.0, 5.5], [-7.91, 2.74, 5.5], [-9.492, -5.48, 5.5], [-7.91, -2.74, 5.5], [-6.328, 0.0, 5.5], [-4.746, 2.74, 5.5], [-6.328, -5.48, 5.5], [-4.746, -2.74, 5.5], [-3.164, 0.0, 5.5], [-0.0, 0.0, 5.5], [-9.871, 0.699, 16.312], [-13.18, 3.424, 16.388], [-11.867, -1.355, 16.478], [-15.03, 1.384, 16.47], [-13.867, -3.418, 16.307], [-16.878, -0.652, 16.391], [-15.83, -5.463, 16.169], [-18.993, -2.731, 16.369], [-10.724, 3.059, 15.793], [-7.29, 0.415, 16.161], [-12.505, 0.997, 16.194], [-9.352, -1.679, 16.172], [-14.38, -1.034, 16.171], [-11.23, -3.708, 16.187], [-16.452, -3.116, 16.153], [-13.001, -5.778, 15.791], [-11.477, 2.074, 18.363], [-8.309, -0.648, 18.402], [-13.446, 0.004, 18.452], [-10.293, -2.717, 18.451], [-15.433, -2.066, 18.401], [-12.262, -4.785, 18.361], [-17.44, -4.105, 18.383], [-14.21, -6.827, 18.386], [-8.9, 1.755, 18.328], [-12.075, 4.462, 18.375], [-10.862, -0.307, 18.422], [-14.051, 2.421, 18.44], [-12.878, -2.406, 18.419], [-16.015, 0.349, 18.44], [-14.842, -4.467, 18.325], [-17.994, -1.694, 18.371], [-9.891, 0.696, 20.544], [-13.055, 3.436, 20.544], [-11.869, -1.359, 20.544], [-15.033, 1.381, 20.544], [-13.846, -3.414, 20.544], [-17.01, -0.674, 20.544], [-15.824, -5.469, 20.544], [-18.988, -2.729, 20.544], [-10.485, 3.094, 20.544], [-7.321, 0.354, 20.544], [-12.462, 1.039, 20.544], [-9.298, -1.701, 20.544], [-14.44, -1.016, 20.544], [-11.276, -3.756, 20.544], [-16.417, -3.071, 20.544], [-13.253, -5.811, 20.544], [-11.473, 2.066, 22.649], [-8.31, -0.674, 22.649], [-13.451, 0.011, 22.649], [-10.287, -2.729, 22.649], [-15.428, -2.044, 22.649], [-12.264, -4.784, 22.649], [-17.406, -4.099, 22.649], [-14.242, -6.839, 22.649], [-8.903, 1.724, 22.649], [-12.067, 4.464, 22.649], [-10.88, -0.331, 22.649], [-14.044, 2.409, 22.649], [-12.858, -2.386, 22.649], [-16.022, 0.354, 22.649], [-14.835, -4.441, 22.649], [-17.999, -1.701, 22.649]]}, "structure_relaxed_by_DFT": {"cell_angstrom": [[-6.328, 5.48, 0.0], [-7.91, -8.22, 0.0], [0.0, 0.0, 28.149]], "elements": ["B", "B", "B", "B", "B", "B", "B", "B", "B", "B", "B", "B", "B", "B", "B", "B", "B", "B", "B", "B", "B", "B", "Zr", "Zr", "Zr", "Zr", "Zr", "Zr", "Zr", "Zr", "Zr", "Zr", "Zr", "B", "B", "B", "B", "B", "B", "B", "B", "B", "B", "B", "B", "B", "B", "B", "B", "B", "B", "B", "B", "B", "B", "Zr", "Zr", "Zr", "Zr", "Zr", "Zr", "Zr", "Zr", "Zr", "Zr", "Zr", "B", "B", "B", "B", "B", "B", "B", "B", "B", "B", "B", "B", "B", "B", "B", "B", "B", "B", "B", "B", "B", "B", "Zr", "Zr", "Zr", "Zr", "Zr", "Zr", "Zr", "Zr", "Zr", "Zr", "Zr", "Al", "Al", "Al", "Al", "Al", "Al", "Al", "Al", "Ru", "Ru", "Ru", "Ru", "Ru", "Ru", "Ru", "Ru", "Al", "Al", "Al", "Al", "Al", "Al", "Al", "Al", "Ru", "Ru", "Ru", "Ru", "Ru", "Ru", "Ru", "Ru", "Al", "Al", "Al", "Al", "Al", "Al", "Al", "Al", "Ru", "Ru", "Ru", "Ru", "Ru", "Ru", "Ru", "Ru", "Al", "Al", "Al", "Al", "Al", "Al", "Al", "Al", "Ru", "Ru", "Ru", "Ru", "Ru", "Ru", "Ru", "Ru"], "positions_angstrom": [[-11.102, -4.635, 14.257], [-9.486, -1.814, 14.1], [-7.998, 0.95, 14.187], [-1.572, 0.926, 14.365], [-7.887, -4.605, 14.391], [-6.272, -1.79, 14.186], [-4.806, 0.88, 14.207], [-12.728, -1.869, 14.385], [-4.732, -4.489, 14.278], [-3.08, -1.762, 14.212], [-6.327, 3.602, 14.174], [-9.52, -3.613, 14.388], [-7.926, -0.925, 14.366], [-6.416, 1.767, 14.209], [-7.92, -6.407, 14.098], [-6.304, -3.581, 14.258], [-4.688, -0.874, 14.209], [-3.223, 1.795, 14.183], [-11.006, -0.869, 14.386], [-9.497, 1.881, 14.174], [-1.499, -0.946, 14.186], [-12.673, -3.729, 14.279], [-11.086, -2.748, 12.538], [-9.51, 0.016, 12.491], [-7.911, 2.741, 12.469], [-9.501, -5.472, 12.51], [-7.904, -2.746, 12.511], [-6.354, 0.003, 12.486], [-4.751, 2.713, 12.507], [-6.318, -5.47, 12.538], [-4.744, -2.71, 12.508], [-3.14, -0.0, 12.485], [-6.313, 5.465, 12.49], [-11.075, -4.568, 10.743], [-9.499, -1.83, 10.732], [-7.916, 0.913, 10.719], [-1.574, 0.92, 10.735], [-7.908, -4.57, 10.746], [-6.332, -1.827, 10.725], [-4.747, 0.912, 10.729], [-12.658, -1.823, 10.743], [-4.752, -4.566, 10.736], [-3.164, -1.822, 10.722], [-6.326, 3.656, 10.714], [-9.496, -3.649, 10.745], [-7.919, -0.918, 10.735], [-6.33, 1.823, 10.722], [-7.904, -6.389, 10.732], [-6.328, -3.651, 10.743], [-4.747, -0.911, 10.729], [-3.162, 1.828, 10.725], [-11.073, -0.916, 10.743], [-9.496, 1.826, 10.714], [-1.577, -0.912, 10.718], [-12.651, -3.653, 10.736], [-11.074, -2.74, 8.962], [-9.492, 0.0, 8.962], [-7.91, 2.74, 8.962], [-9.492, -5.48, 8.962], [-7.91, -2.74, 8.962], [-6.328, 0.0, 8.962], [-4.746, 2.74, 8.962], [-6.328, -5.48, 8.962], [-4.746, -2.74, 8.962], [-3.164, 0.0, 8.962], [0.0, 0.0, 8.962], [-11.074, -4.566, 7.189], [-9.492, -1.826, 7.189], [-7.91, 0.914, 7.189], [-1.582, 0.914, 7.189], [-7.91, -4.566, 7.189], [-6.328, -1.826, 7.189], [-4.746, 0.914, 7.189], [-12.655, -1.826, 7.189], [-4.746, -4.566, 7.189], [-3.164, -1.826, 7.189], [-6.328, 3.654, 7.189], [-9.493, -3.654, 7.189], [-7.911, -0.914, 7.189], [-6.329, 1.826, 7.189], [-7.911, -6.394, 7.189], [-6.329, -3.654, 7.189], [-4.747, -0.914, 7.189], [-3.165, 1.826, 7.189], [-11.074, -0.914, 7.189], [-9.493, 1.826, 7.189], [-1.583, -0.914, 7.189], [-12.656, -3.654, 7.189], [-11.074, -2.74, 5.5], [-9.492, 0.0, 5.5], [-7.91, 2.74, 5.5], [-9.492, -5.48, 5.5], [-7.91, -2.74, 5.5], [-6.328, 0.0, 5.5], [-4.746, 2.74, 5.5], [-6.328, -5.48, 5.5], [-4.746, -2.74, 5.5], [-3.164, 0.0, 5.5], [-0.0, 0.0, 5.5], [-9.865, 0.702, 16.271], [-13.177, 3.41, 16.355], [-11.866, -1.365, 16.442], [-15.031, 1.376, 16.422], [-13.865, -3.431, 16.27], [-16.883, -0.661, 16.354], [-15.82, -5.475, 16.137], [-18.982, -2.736, 16.358], [-10.711, 3.074, 15.8], [-7.264, 0.397, 16.125], [-12.513, 0.966, 16.153], [-9.353, -1.677, 16.144], [-14.378, -1.049, 16.142], [-11.218, -3.697, 16.154], [-16.464, -3.129, 16.128], [-13.02, -5.806, 15.795], [-11.476, 2.065, 18.305], [-8.301, -0.662, 18.352], [-13.447, -0.004, 18.406], [-10.286, -2.724, 18.405], [-15.431, -2.066, 18.351], [-12.256, -4.793, 18.305], [-17.44, -4.113, 18.341], [-14.201, -6.835, 18.34], [-8.887, 1.742, 18.298], [-12.077, 4.455, 18.34], [-10.862, -0.308, 18.379], [-14.045, 2.404, 18.387], [-12.872, -2.419, 18.379], [-16.016, 0.348, 18.387], [-14.844, -4.47, 18.299], [-17.983, -1.703, 18.34], [-9.889, 0.692, 20.483], [-13.053, 3.432, 20.483], [-11.866, -1.363, 20.483], [-15.03, 1.377, 20.483], [-13.844, -3.418, 20.483], [-17.008, -0.678, 20.483], [-15.821, -5.473, 20.483], [-18.985, -2.733, 20.483], [-10.482, 3.09, 20.483], [-7.318, 0.35, 20.483], [-12.46, 1.035, 20.483], [-9.296, -1.705, 20.483], [-14.437, -1.02, 20.483], [-11.273, -3.76, 20.483], [-16.415, -3.075, 20.483], [-13.251, -5.815, 20.483], [-11.471, 2.062, 22.588], [-8.307, -0.678, 22.588], [-13.448, 0.007, 22.588], [-10.284, -2.733, 22.588], [-15.426, -2.048, 22.588], [-12.262, -4.788, 22.588], [-17.403, -4.103, 22.588], [-14.24, -6.843, 22.588], [-8.9, 1.72, 22.588], [-12.064, 4.46, 22.588], [-10.878, -0.335, 22.588], [-14.042, 2.405, 22.588], [-12.855, -2.39, 22.588], [-16.019, 0.35, 22.588], [-14.833, -4.445, 22.588], [-17.997, -1.705, 22.588]]}, "run_times": ["search of a film's placings with PET-MAD (163 atoms): 140 s on 16 vCPUs (AMD EPYC).", "r²SCAN+rVV10 relaxation of a slab, 5 runs (64 to 163 atoms): 43 to 436 s each on 16 vCPUs (AMD EPYC, Intel Xeon)."]}